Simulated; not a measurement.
{"formula": "BaAuScSe3", "space_group": "P2_1/m", "property": "Seebeck coefficient against doping and temperature", "of": {"carriers": "electrons"}, "method": {"name": "Boltzmann equation at a constant relaxation time, on HSE06's bands with spin–orbit coupling, as our own script fitted them to its levels and r²SCAN's", "program": "The DFT code and BoltzTraP2 26.3.1", "known_error": "In our tests on 16 doped crystals with gaps under 1 eV in r²SCAN, it missed 66 measured coefficients by 20 μV/K in the median, and nine in ten by under 70. Our checks add no k-points between the lines that a note describes, so a value can occasionally be off by several times what they show, above all where many bands cross near an edge, as in a supercell."}, "notes": ["Each mass is that of one parabolic band with as many electrons and the same conductivity or Seebeck coefficient. Those are of the electrons alone, and count the undoped crystal's own among them.", "While one sign of carrier conducts, the coefficient depends on how the relaxation time changes with energy, and not on its length. The second set of values has scattering in proportion to the density of states, which in doped crystals missed measurements by more, nearly always falling short, and sometimes had the wrong sign.", "The highest power factor is sought among the dopings of 10¹⁷ to 10²¹ per cm³ that give the coefficient the carriers' own sign, and leave the Fermi level within 0.5 eV of the gap.", "Doping only moves the Fermi level in the static crystal's bands, which is crude at 10²¹ per cm³. Phonon drag and polarons are left out, and whether the crystal can be so doped or so heated isn't calculated."], "caution": "Some of these results are doubtful; see the notes after them.", "structure": {"cell": {"a": 8.203, "b": 4.094, "c": 9.461, "beta": 107.13}, "sites": [["Ba", "2e", 0.2203, 0.25, 0.2613], ["Au", "2e", 0.099, 0.25, 0.5937], ["Sc", "2e", 0.6807, 0.25, 0.1575], ["Se", "2e", 0.1026, 0.25, 0.8697], ["Se", "2e", 0.5489, 0.25, 0.8597], ["Se", "2e", 0.7159, 0.25, 0.4528]], "relaxed_in": "r²SCAN+rVV10", "starting_structure": "a calculated one from the Alexandria database"}, "values": {"net_doping_per_cm3": [1e+18, 1e+19, 1e+20, 1e+21], "seebeck_coefficient_microvolt_per_K": {"300 K": [-480, -283, -98, -19], "600 K": [-545, -348, -154, -36], "900 K": [-466, -384, -190, -52]}, "seebeck_coefficient_with_scattering_by_density_of_states_microvolt_per_K": {"300 K": [-458, -264, -89, -2], "600 K": [-530, -333, -141, -3], "900 K": [-463, -366, -171, -9]}, "seebeck_coefficient_by_axis_microvolt_per_K": {"best conducting": {"300 K": [-482, -285, -99, -17], "600 K": [-548, -350, -155, -31], "900 K": [-545, -387, -192, -44]}, "second": {"300 K": [-480, -283, -97, -18], "600 K": [-544, -346, -151, -36], "900 K": [-397, -381, -188, -53]}, "third": {"300 K": [-425, -230, -77, -58], "600 K": [-520, -326, -156, -100], "900 K": [-186, -398, -229, -129]}}, "conductivity_over_relaxation_time_1e18_per_ohm_m_s": {"300 K": [0.057, 0.57, 5.3, 37], "600 K": [0.053, 0.53, 5.1, 36], "900 K": [0.062, 0.5, 4.8, 36]}, "conductivity_over_relaxation_time_by_axis_1e18_per_ohm_m_s": {"best conducting": {"300 K": [0.088, 0.88, 8.4, 59], "600 K": [0.084, 0.83, 8.1, 58], "900 K": [0.092, 0.8, 7.7, 56]}, "second": {"300 K": [0.078, 0.78, 7.4, 46], "600 K": [0.073, 0.72, 6.9, 46], "900 K": [0.089, 0.68, 6.5, 46]}, "third": {"300 K": [0.0043, 0.04, 0.23, 4.6], "600 K": [0.0029, 0.028, 0.23, 4.9], "900 K": [0.0043, 0.026, 0.25, 5.3]}}, "undoped_seebeck_coefficient_microvolt_per_K": {"600 K": -82, "900 K": -101}, "undoped_seebeck_coefficient_with_scattering_by_density_of_states_microvolt_per_K": {"600 K": -41, "900 K": -148}, "undoped_seebeck_coefficient_by_axis_microvolt_per_K": {"best conducting": {"600 K": 148, "900 K": 82}, "second": {"600 K": -567, "900 K": -450}, "third": {"600 K": 553, "900 K": 343}}, "undoped_conductivity_over_relaxation_time_1e18_per_ohm_m_s": {"600 K": 0.0012, "900 K": 0.034}, "undoped_conductivity_over_relaxation_time_by_axis_1e18_per_ohm_m_s": {"best conducting": {"600 K": 0.0022, "900 K": 0.06}, "second": {"600 K": 0.0013, "900 K": 0.037}, "third": {"600 K": 0.00021, "900 K": 0.0048}}, "undoped_carriers_of_each_sign_per_cm3": {"600 K": 1.3e+16, "900 K": 3.9e+17}, "fermi_level_above_the_conduction_band_bottom_eV": {"300 K": [-0.08, -0.02, 0.07, 0.49], "600 K": [-0.21, -0.09, 0.06, 0.48], "900 K": [-0.35, -0.18, 0.02, 0.47]}, "conductivity_mass_in_electron_masses": {"300 K": [0.5, 0.5, 0.53, 0.77], "600 K": [0.53, 0.53, 0.55, 0.78], "900 K": [0.56, 0.56, 0.58, 0.79]}, "seebeck_mass_in_electron_masses": {"300 K": [0.9, 0.89, 0.75, 0.64], "600 K": [0.75, 0.74, 0.68, 0.61], "900 K": [0.67, 0.67, 0.64, 0.59]}, "highest_power_factor_over_relaxation_time_1e10_W_per_m_K2_s": {"300 K": 6.2, "600 K": 12, "900 K": 18}, "doping_at_that_power_factor_per_cm3": {"300 K": 4e+19, "600 K": 8e+19, "900 K": 1e+20}, "seebeck_coefficient_at_that_power_factor_microvolt_per_K": {"300 K": -165, "600 K": -169, "900 K": -169}, "gap_of_these_bands_eV": 0.87}, "ground_state": {"method": "r²SCAN+rVV10", "program": "dft", "energy_above_hull_meV_per_atom": 45, "magnetic_order": "none"}, "notes_on_the_results": {"notes": ["The bands are r²SCAN's, corrected by a fit to HSE06's own levels at 36 k-points. Near the edges the fit misses a point that is left out of it by about 3 meV, on average.", "The bands have a gap of 0.87 eV, against a gap of 0.38 eV in r²SCAN with spin–orbit coupling. HSE06 was made self-consistent on a thin k-mesh, which can widen a narrow gap by about 0.05 eV.", "Within 0.3 eV of their bottom, the conduction bands have minima at the zone-boundary point k = (0, 0, 0.5) (one valley) and at Γ (one valley). Here k is in the reciprocal axes of the conventional cell. Valleys with a barrier of under 15 meV between them count as one. Where two bands cross, the interpolation can make the crossing look like a valley.", "The sums count the calculated bands' states within 1.2 eV of the band edges, with BoltzTraP2's limit on the Fermi function's argument (fd._FD_XMAX) set to 60. For the second set, our script finds the mean squared velocity at each energy in bins of 0.005 meV, on up to eight randomly shifted k-meshes.", "BoltzTraP2 interpolated the bands from 794 k-points that symmetry leaves distinct, and misses further points near the edges by about 1 meV. The crystal's lattice planes lie up to 9.0 Å apart, so each k-point near a band edge was put on a line of 16 across the zone, at right angles to those planes. As a check, the sums were repeated with lines of half as many, and with a Fourier series that is smoother from one line to the next, each time with other random shifts. That changes the given tables of Seebeck coefficients and conductivities by 1% or less, with a coefficient's size taken as at least 86 μV/K and at most 500.", "The undoped crystal's own electrons and holes change the coefficient by 10 μV/K or more up to 10¹⁸ per cm³ at 900 K, and the second set's often at heavier doping and lower temperature too. Those values hang on the gap, and on giving electrons and holes the same relaxation time.", "The undoped values hang on the gap, and the coefficient above all on the assumption that electrons and holes have the same relaxation time. At 600 K they hold only for a perfect crystal, since a real one's defects can outnumber so few carriers. At 300 K so few carriers cross the gap that they aren't given.", "The values without an axis are for grains of all orientations side by side. In so low a symmetry the axes are the conductivity's principal ones, which are found anew at each doping and temperature. It can conduct under 5% as well along the third as it does at best, so the coefficient there is of little use, and a few carriers of the other sign can set it.", "The remaining notes are on the crystal's structure and ground state.", "In r²SCAN+rVV10, a gap as narrow as this crystal's is often half the real one, or less."]}, "run_times": {"this_property": ["r²SCAN single point, 2 runs (12 atoms): 13 s (36 k-points) and 25 s (140 k-points) on 4 vCPUs (AMD EPYC).", "r²SCAN single point with band energies (12 atoms, 80 k-points, bands at 141 k-points): 24 s on 16 vCPUs (AMD EPYC).", "r²SCAN single point with band energies (12 atoms, 80 k-points, bands at 5 k-points): 19 s on 4 vCPUs (AMD EPYC).", "r²SCAN+SOC single point with band energies, 8 runs (12 atoms, 60 k-points): from 17 s (bands at 11 k-points) to 48 s (bands at 60 k-points) on 16 vCPUs, summing to 4.3 min.", "Gaussian-process model of a hybrid's correction to the bands, 3 runs: 1 s each on 4 vCPUs (Intel Xeon), summing to 3 s.", "HSE06+SOC single point with band energies, 3 runs (12 atoms, 12 k-points, light settings): from 63 s to 3.8 min (both of those: bands at 9 k-points) on 32 vCPUs, summing to 6.1 min.", "r²SCAN+SOC single point with band energies, 7 runs (12 atoms, 60 k-points): from 81 s (bands at 77 k-points) to 1.9 min (bands at 78 k-points) on 16 vCPUs (Intel Xeon), summing to 12 min.", "BoltzTraP2, band interpolation and Boltzmann transport, 3 runs (12 atoms, 7 bands): from 19 s to 33 s (both of those: 794 irreducible k-points) on 4 vCPUs (AMD EPYC), summing to 76 s.", "BoltzTraP2, band interpolation and search for valleys (12 atoms, 7 bands, 255 irreducible k-points): 10 s on 4 vCPUs (AMD EPYC).", "Together these used 7.9 vCPU-hours."]}}